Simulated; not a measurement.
{"material": "Zn(0001) on TaB(111) (CrB structure)", "family": "metal films on borides", "design": {"metal": "Zn(0001)", "substrate": "TaB(111)"}, "interface": "Zn(0001) on TaB(111) (CrB structure)", "metal_structure": "hcp", "model": "A clean film on a clean face, at 0 K. It is strained to a common cell with at least six of its atoms to a layer, and never to a smaller one or a multiple of that, even where the two lattices match, so it usually meets the face at many different sites. The work of adhesion is the work to part them, or twice the metal's surface energy if that is less. The contact angle follows from it by the Young–Dupré equation.", "method": "r²SCAN+rVV10 with PAW at 450 eV, in the DFT code. The learned potential PET-MAD searched for the face's reconstruction and the film's placing, and DFT relaxed the lowest that it found, with the ceramic's lower half held and the film's outer layers rigid. There is no dipole correction. Each material's crystal and surface energy, and an insulator's band edges, were calculated once beforehand, and aren't among this design's timed runs.", "check_against_measurements": {"summary": "The work of adhesion was compared with published wetting, mostly read at second hand (Samsonov 1973, Passerone 2006 and 2007, and others). Nearly all is of liquid drops, whose works were divided by 0.78, the median ratio of the liquids' measured tensions to the calculated surface energies. On 18 pairs, changes were 1.21 J/m² off, against 1.36 for predicting none. All 18 were calculated to wet fully, though 13 were measured at over 90°, perhaps on oxidised faces. Each value is then twice the metal's surface energy, whatever the substrate. With one disputed pair, Cu on TiB₂, the method is no better than predicting no change. The height is unchecked. Those pairs are all on TiB₂, ZrB₂ and HfB₂, so the other borides are unchecked, as are films of Sb, Bi and compounds.", "properties": {"work of adhesion": {"bar": "missed, with an error in a change of 1.21 J/m² where at most 0.45 was allowed, and 55% of signs right where 80% were needed", "least_change_taken_as_resolved": "1.3 J/m²"}}}, "work_of_adhesion_J_per_m2": 1.15, "work_to_part_J_per_m2": 2.54, "work_to_part_before_sides_relax_J_per_m2": 3.17, "work_to_part_by_PET_MAD_J_per_m2": 2.6, "given_back_as_sides_relax_J_per_m2": {"film": 0.46, "ceramic": 0.17}, "contact_angle_degrees": 0, "metal_surface_energy_J_per_m2": 0.58, "ceramic_surface_energy_mean_of_both_faces_J_per_m2": 3.65, "first_layer_above_highest_ceramic_atom_angstrom": 1.93, "first_layer_to_nearest_ceramic_atom": {"Zn–B": {"least_angstrom": 2.23, "mean_angstrom": 2.55, "film_atoms": 7, "film_atoms_near_the_least": 4, "near_means_within_angstrom": 0.35}, "Zn–Ta": {"least_angstrom": 2.66, "mean_angstrom": 2.78, "film_atoms": 7, "film_atoms_near_the_least": 7, "near_means_within_angstrom": 0.35}}, "in_the_top_angstrom_of_a_cell_of_the_bare_face": "2 B and 2 Ta", "area_angstrom2": 40.7, "film_principal_strains": [0.0028, -0.023], "angle_as_laid_between_film_shortest_in_plane_bond_and_face_shortest_repeat_degrees": 29.3, "k_mesh": [6, 3, 1], "crystals": ["TaB is indexed in Cmcm, with a = 3.272 Å, b = 8.666 Å, c = 3.150 Å, as DFT relaxed it. It started from the Crystallography Open Database's entry 2310099, which PET-MAD relaxed first."], "structure_relaxed_by_PET_MAD": {"cell_angstrom": [[1.156, 4.393, 0.0], [-8.108, 4.393, 0.0], [0.0, 0.0, 27.952]], "elements": ["B", "B", "Ta", "Ta", "Ta", "Ta", "B", "B", "B", "B", "Ta", "Ta", "Ta", "Ta", "B", "B", "B", "B", "Ta", "Ta", "Ta", "Ta", "B", "B", "B", "B", "Ta", "Ta", "Ta", "Ta", "B", "B", "Zn", "Zn", "Zn", "Zn", "Zn", "Zn", "Zn", "Zn", "Zn", "Zn", "Zn", "Zn", "Zn", "Zn", "Zn", "Zn", "Zn", "Zn", "Zn", "Zn", "Zn", "Zn", "Zn", "Zn", "Zn", "Zn", "Zn", "Zn"], "positions_angstrom": [[-3.413, 3.931, 5.5], [-6.889, 8.323, 5.5], [0.015, 1.878, 5.654], [-3.461, 6.27, 5.654], [-1.126, 4.546, 6.122], [-5.758, 4.546, 6.122], [-2.376, 2.531, 6.036], [-5.851, 6.923, 6.036], [-2.234, 6.029, 7.627], [-6.866, 6.029, 7.627], [-3.495, 4.016, 7.821], [-6.97, 8.408, 7.821], [-1.14, 2.262, 8.265], [-4.616, 6.654, 8.265], [-1.254, 4.64, 8.452], [-5.886, 4.64, 8.452], [-2.231, 3.752, 9.839], [-6.856, 3.756, 9.853], [-2.341, 6.126, 10.025], [-6.965, 6.132, 10.028], [0.025, 4.378, 10.437], [-4.61, 4.374, 10.47], [-1.239, 2.364, 10.638], [-4.71, 6.757, 10.678], [-2.217, 1.472, 12.01], [-5.679, 5.885, 12.034], [-2.335, 3.826, 12.191], [-6.965, 3.863, 12.238], [-0.03, 2.126, 12.672], [-3.463, 6.488, 12.75], [-0.046, 4.485, 12.717], [-4.676, 4.481, 12.793], [-1.961, 8.119, 14.776], [-1.25, 5.706, 14.241], [0.64, 6.936, 15.473], [-4.545, 8.2, 14.823], [-2.509, 10.405, 15.577], [-7.071, 8.758, 14.672], [-4.825, 10.591, 14.249], [-3.175, 8.283, 17.103], [-2.498, 5.736, 17.849], [-0.732, 7.577, 17.688], [-5.68, 8.997, 17.114], [-5.027, 6.441, 17.793], [-0.151, 4.99, 16.974], [-6.319, 11.409, 17.824], [-2.126, 7.224, 20.082], [-1.463, 4.714, 20.082], [0.356, 6.596, 20.082], [-4.607, 7.851, 20.082], [-2.789, 9.734, 20.082], [-7.089, 8.479, 20.082], [-5.27, 10.361, 20.082], [-3.174, 8.27, 22.452], [-2.511, 5.759, 22.452], [-0.692, 7.642, 22.452], [-5.656, 8.897, 22.452], [-4.993, 6.387, 22.452], [-0.03, 5.132, 22.452], [-6.318, 11.407, 22.452]]}, "structure_relaxed_by_DFT": {"cell_angstrom": [[1.156, 4.393, 0.0], [-8.108, 4.393, 0.0], [0.0, 0.0, 27.952]], "elements": ["B", "B", "Ta", "Ta", "Ta", "Ta", "B", "B", "B", "B", "Ta", "Ta", "Ta", "Ta", "B", "B", "B", "B", "Ta", "Ta", "Ta", "Ta", "B", "B", "B", "B", "Ta", "Ta", "Ta", "Ta", "B", "B", "Zn", "Zn", "Zn", "Zn", "Zn", "Zn", "Zn", "Zn", "Zn", "Zn", "Zn", "Zn", "Zn", "Zn", "Zn", "Zn", "Zn", "Zn", "Zn", "Zn", "Zn", "Zn", "Zn", "Zn", "Zn", "Zn", "Zn", "Zn"], "positions_angstrom": [[-3.413, 3.931, 5.5], [-6.889, 8.323, 5.5], [0.015, 1.878, 5.654], [-3.461, 6.27, 5.654], [-1.126, 4.546, 6.122], [-5.758, 4.546, 6.122], [-2.376, 2.531, 6.036], [-5.851, 6.923, 6.036], [-2.234, 6.029, 7.627], [-6.866, 6.029, 7.627], [-3.495, 4.016, 7.821], [-6.97, 8.408, 7.821], [-1.14, 2.262, 8.265], [-4.616, 6.654, 8.265], [-1.254, 4.64, 8.452], [-5.886, 4.64, 8.452], [-2.239, 3.747, 9.851], [-6.864, 3.754, 9.846], [-2.353, 6.124, 10.033], [-6.98, 6.132, 10.026], [0.008, 4.383, 10.436], [-4.618, 4.384, 10.47], [-1.262, 2.376, 10.622], [-4.723, 6.765, 10.663], [-2.234, 1.467, 12.035], [-5.69, 5.883, 12.029], [-2.343, 3.813, 12.237], [-6.969, 3.858, 12.232], [-0.019, 2.107, 12.591], [-3.474, 6.511, 12.683], [-0.059, 4.481, 12.716], [-4.676, 4.504, 12.83], [-2.08, 7.652, 14.954], [-1.334, 5.429, 14.28], [0.406, 7.18, 15.13], [-4.554, 8.115, 14.854], [-2.651, 10.036, 15.239], [-7.0, 8.91, 14.666], [-4.898, 10.565, 14.224], [-3.23, 8.519, 17.233], [-2.503, 6.026, 17.433], [-0.741, 7.894, 17.331], [-5.708, 9.184, 17.109], [-5.058, 6.677, 17.306], [-0.098, 5.327, 16.96], [-6.35, 11.656, 17.366], [-2.159, 7.474, 19.634], [-1.496, 4.964, 19.634], [0.323, 6.847, 19.634], [-4.64, 8.102, 19.634], [-2.822, 9.984, 19.634], [-7.122, 8.729, 19.634], [-5.303, 10.612, 19.634], [-3.207, 8.52, 22.004], [-2.544, 6.01, 22.004], [-0.725, 7.892, 22.004], [-5.688, 9.148, 22.004], [-5.026, 6.637, 22.004], [-0.062, 5.382, 22.004], [-6.351, 11.658, 22.004]]}, "work_of_adhesion_is_capped": "The calculated work to part is larger than the metal's own work of cohesion, so the work of adhesion is the latter. The work to part is the interface's, and a margin of under about 0.1 J/m² doesn't settle which would break first.", "run_times": ["search of a film's placings with PET-MAD (60 atoms): 53 s on 16 vCPUs (Intel Xeon).", "r²SCAN+rVV10 relaxation of a slab, 5 runs (28 to 60 atoms): 32 to 301 s each on 16 vCPUs (AMD EPYC, Intel Xeon)."]}